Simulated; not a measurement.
{"material": "amorphous Dy₀.₆Ba₀.₄O₁.₃ on 4H-SiC", "family": "amorphous insulators on GaN and silicon carbide", "design": {"channel": "4H-SiC", "host": "Dy", "guest": "Ba", "share": 0.4, "nitrogen": 0}, "what": "one periodic stack of partly crystallised Dy₀.₆Ba₀.₄O₁.₃ and 4H-SiC(0001), with two interfaces", "formula": "Ba16Dy24C120H24O64Si120", "method": "Quenched from the melt with the learned potential PET-MAD, and partly relaxed in r²SCAN (our DFT code) with the channel's inner planes held. The barriers use this stack's line-up, HSE06 edges for the channel, and dielectric-dependent PBE0 edges for the vibrating glass. The channel is two mirrored halves, whose backs are capped with hydrogen and face each other across a gap.", "check_against_measurements": {"summary": "Barriers for holes were compared with 18 photoemission values from three groups, mostly of simple oxides on GaN. A change of insulator within one group's values was 0.63 eV off, against 1.03 eV for predicting no change, but among the metal oxides alone it was hardly better than predicting no change. Barriers for electrons failed the same check (1.6 eV off, no better than no change), and oxynitrides, the interface's own dipole and the other properties are unchecked.", "properties": {"barrier for holes": {"bar": "missed, with an error in a change of 0.63 eV, where 0.5 was allowed and predicting no change gives 1.03", "least_change_taken_as_resolved": "0.65 eV"}}, "failed": {"barrier for electrons": "an error in a change of 1.63 eV, against a bar of 0.50 and 1.60 for predicting no change"}}, "known_limit": "Against 12 measured cases on GaN and SiC, ten of this method's conduction edges were within about 0.8 eV, as often high as low. MgO's was about 3 eV too low, and that of an oxide of Al and Ti 1.5 eV too high. So a change in the barrier for electrons between insulators was no better than predicting none. Where our DFT code holds a lanthanide's 4f shell in the core, it uses pslibrary's PAW files with an added f projector. That projector was set by agreement with VASP, so a repeat in VASP isn't wholly independent.", "caveats": ["The learned potential treated Dy as Y. DFT has Dy with its 4f shell in the core, so the edges leave out any 4f levels.", "By our own rule, a cell is partly crystallised if its cations' strongest Bragg peak is over half a perfect crystal's. Glassy ones have 0.15 to 0.4 of it, and some lie between.", "The hybrid's gaps of these glasses can miss those of real films by about 2 eV either way. Silica's is 9.9 eV against a measured 8.9 (Afanas'ev and Stesmans, 2000), and MgO's barriers on GaN are 2.3 eV for holes and 0.1 for electrons, against a measured 1.2 and 2.8 (Supardan and colleagues, 2019)."], "quench_ps": 13.8, "partly_crystallised": true, "strongest_bragg_peak_of_the_cations": 0.538, "barriers_ev": {"electrons": -0.403, "holes": 2.08}, "r2scan_gap_at_one_k_point_ev": 1.456, "largest_force_left_ev_angstrom": 0.095, "structure_from_learned_potential": {"lattice_angstrom": [[9.228, 5.328, 0.0], [-9.228, 5.328, 0.0], [0.0, 0.0, 48.733]], "sites_fractional": [["Si", 0.9989, 0.5028, 0.554], ["Si", 0.1598, 0.8364, 0.5631], ["Si", 0.9931, 0.0037, 0.5645], ["Si", 0.1661, 0.3377, 0.5644], ["Si", 0.3336, 0.6684, 0.5614], ["Si", 0.332, 0.1691, 0.5645], ["Si", 0.4999, 0.5003, 0.5636], ["Si", 0.6595, 0.8353, 0.5629], ["Si", 0.4987, 0.005, 0.5633], ["Si", 0.6705, 0.3397, 0.5629], ["Si", 0.8295, 0.6755, 0.5626], ["Si", 0.8272, 0.1687, 0.5635], ["C", 0.166, 0.6712, 0.5492], ["C", 0.3293, 0.001, 0.5504], ["C", 0.164, 0.1698, 0.5513], ["C", 0.3318, 0.5004, 0.5497], ["C", 0.496, 0.8373, 0.5491], ["C", 0.5002, 0.3342, 0.5502], ["C", 0.6625, 0.6687, 0.5493], ["C", 0.829, 0.0032, 0.55], ["C", 0.6646, 0.1704, 0.5497], ["C", 0.834, 0.5077, 0.549], ["C", 0.9973, 0.8389, 0.5498], ["C", 0.9982, 0.3344, 0.5497], ["Si", 0.1675, 0.6686, 0.5098], ["Si", 0.3326, 0.0006, 0.5114], ["Si", 0.1665, 0.1672, 0.5118], ["Si", 0.3336, 0.4995, 0.5111], ["Si", 0.4999, 0.8343, 0.5108], ["Si", 0.4995, 0.3328, 0.5114], ["Si", 0.6657, 0.6672, 0.511], ["Si", 0.8324, 0.0002, 0.5113], ["Si", 0.6655, 0.1664, 0.5111], ["Si", 0.8324, 0.5012, 0.5098], ["Si", 0.9997, 0.8353, 0.5111], ["Si", 0.9999, 0.3322, 0.5102], ["C", 0.1667, 0.5, 0.4979], ["C", 0.3333, 0.8333, 0.4979], ["C", 0.1667, 1.0, 0.4979], ["C", 0.3333, 0.3333, 0.4979], ["C", 0.5, 0.6667, 0.4979], ["C", 0.5, 0.1667, 0.4979], ["C", 0.6667, 0.5, 0.4979], ["C", 0.8333, 0.8333, 0.4979], ["C", 0.6667, 1.0, 0.4979], ["C", 0.8333, 0.3333, 0.4979], ["C", 0.0, 0.6667, 0.4979], ["C", 0.0, 0.1667, 0.4979], ["Si", 0.1667, 0.5, 0.459], ["Si", 0.3333, 0.8333, 0.459], ["Si", 0.1667, 1.0, 0.459], ["Si", 0.3333, 0.3333, 0.459], ["Si", 0.5, 0.6667, 0.459], ["Si", 0.5, 0.1667, 0.459], ["Si", 0.6667, 0.5, 0.459], ["Si", 0.8333, 0.8333, 0.459], ["Si", 0.6667, 1.0, 0.459], ["Si", 0.8333, 0.3333, 0.459], ["Si", 0.0, 0.6667, 0.459], ["Si", 0.0, 0.1667, 0.459], ["C", 0.1667, 0.6667, 0.4461], ["C", 0.3333, 0.0, 0.4461], ["C", 0.1667, 0.1667, 0.4461], ["C", 0.3333, 0.5, 0.4461], ["C", 0.5, 0.8333, 0.4461], ["C", 0.5, 0.3333, 0.4461], ["C", 0.6667, 0.6667, 0.4461], ["C", 0.8333, 0.0, 0.4461], ["C", 0.6667, 0.1667, 0.4461], ["C", 0.8333, 0.5, 0.4461], ["C", 0.0, 0.8333, 0.4461], ["C", 0.0, 0.3333, 0.4461], ["Si", 0.1667, 0.6667, 0.4073], ["Si", 0.3333, 0.0, 0.4073], ["Si", 0.1667, 0.1667, 0.4073], ["Si", 0.3333, 0.5, 0.4073], ["Si", 0.5, 0.8333, 0.4073], ["Si", 0.5, 0.3333, 0.4073], ["Si", 0.6667, 0.6667, 0.4073], ["Si", 0.8333, 0.0, 0.4073], ["Si", 0.6667, 0.1667, 0.4073], ["Si", 0.8333, 0.5, 0.4073], ["Si", 0.0, 0.8333, 0.4073], ["Si", 0.0, 0.3333, 0.4073], ["C", 1.0, 0.5, 0.3945], ["C", 0.1667, 0.8333, 0.3945], ["C", 0.0, 0.0, 0.3945], ["C", 0.1667, 0.3333, 0.3945], ["C", 0.3333, 0.6667, 0.3945], ["C", 0.3333, 0.1667, 0.3945], ["C", 0.5, 0.5, 0.3945], ["C", 0.6667, 0.8333, 0.3945], ["C", 0.5, 1.0, 0.3945], ["C", 0.6667, 0.3333, 0.3945], ["C", 0.8333, 0.6667, 0.3945], ["C", 0.8333, 0.1667, 0.3945], ["Si", 1.0, 0.5, 0.3557], ["Si", 0.1667, 0.8333, 0.3557], ["Si", 0.0, 0.0, 0.3557], ["Si", 0.1667, 0.3333, 0.3557], ["Si", 0.3333, 0.6667, 0.3557], ["Si", 0.3333, 0.1667, 0.3557], ["Si", 0.5, 0.5, 0.3557], ["Si", 0.6667, 0.8333, 0.3557], ["Si", 0.5, 1.0, 0.3557], ["Si", 0.6667, 0.3333, 0.3557], ["Si", 0.8333, 0.6667, 0.3557], ["Si", 0.8333, 0.1667, 0.3557], ["C", 0.1667, 0.6667, 0.3427], ["C", 0.3333, 0.0, 0.3427], ["C", 0.1667, 0.1667, 0.3427], ["C", 0.3333, 0.5, 0.3427], ["C", 0.5, 0.8333, 0.3427], ["C", 0.5, 0.3333, 0.3427], ["C", 0.6667, 0.6667, 0.3427], ["C", 0.8333, 0.0, 0.3427], ["C", 0.6667, 0.1667, 0.3427], ["C", 0.8333, 0.5, 0.3427], ["C", 0.0, 0.8333, 0.3427], ["C", 0.0, 0.3333, 0.3427], ["H", 0.1667, 0.6667, 0.3208], ["H", 0.3333, 0.0, 0.3208], ["H", 0.1667, 0.1667, 0.3208], ["H", 0.3333, 0.5, 0.3208], ["H", 0.5, 0.8333, 0.3208], ["H", 0.5, 0.3333, 0.3208], ["H", 0.6667, 0.6667, 0.3208], ["H", 0.8333, 0.0, 0.3208], ["H", 0.6667, 0.1667, 0.3208], ["H", 0.8333, 0.5, 0.3208], ["H", 0.0, 0.8333, 0.3208], ["H", 0.0, 0.3333, 0.3208], ["Si", 0.0096, 0.5009, 0.9975], ["Si", 0.169, 0.8365, 0.9999], ["Si", 0.0064, 0.0037, 0.0003], ["Si", 0.1792, 0.3356, 0.0001], ["Si", 0.3393, 0.6649, 0.9995], ["Si", 0.3366, 0.1664, 0.0125], ["Si", 0.504, 0.5001, 1.0], ["Si", 0.6712, 0.8352, 0.9998], ["Si", 0.5064, 0.9997, 0.998], ["Si", 0.6718, 0.3321, 0.9975], ["Si", 0.8394, 0.6701, 0.997], ["Si", 0.8403, 0.1684, 0.9982], ["C", 0.1717, 0.6694, 0.0119], ["C", 0.3392, 0.9993, 0.0131], ["C", 0.1698, 0.1674, 0.0152], ["C", 0.3399, 0.5017, 0.0137], ["C", 0.5033, 0.8347, 0.0127], ["C", 0.5057, 0.3336, 0.0135], ["C", 0.6721, 0.6672, 0.012], ["C", 0.8385, 0.0024, 0.0126], ["C", 0.6709, 0.1665, 0.0115], ["C", 0.8383, 0.5009, 0.0105], ["C", 0.0028, 0.8345, 0.0126], ["C", 0.0075, 0.3341, 0.0117], ["Si", 0.1667, 0.6663, 0.051], ["Si", 0.3345, 0.998, 0.0527], ["Si", 0.1654, 0.1669, 0.0534], ["Si", 0.3344, 0.5011, 0.0518], ["Si", 0.5009, 0.8338, 0.0512], ["Si", 0.5028, 0.3352, 0.0527], ["Si", 0.668, 0.6673, 0.051], ["Si", 0.8337, 0.0004, 0.0513], ["Si", 0.6681, 0.1666, 0.0507], ["Si", 0.8347, 0.5002, 0.0503], ["Si", 0.9991, 0.8322, 0.0513], ["Si", 0.001, 0.3338, 0.0508], ["C", 0.1667, 0.5, 0.0645], ["C", 0.3333, 0.8333, 0.0645], ["C", 0.1667, 1.0, 0.0645], ["C", 0.3333, 0.3333, 0.0645], ["C", 0.5, 0.6667, 0.0645], ["C", 0.5, 0.1667, 0.0645], ["C", 0.6667, 0.5, 0.0645], ["C", 0.8333, 0.8333, 0.0645], ["C", 0.6667, 1.0, 0.0645], ["C", 0.8333, 0.3333, 0.0645], ["C", 0.0, 0.6667, 0.0645], ["C", 0.0, 0.1667, 0.0645], ["Si", 0.1667, 0.5, 0.1033], ["Si", 0.3333, 0.8333, 0.1033], ["Si", 0.1667, 1.0, 0.1033], ["Si", 0.3333, 0.3333, 0.1033], ["Si", 0.5, 0.6667, 0.1033], ["Si", 0.5, 0.1667, 0.1033], ["Si", 0.6667, 0.5, 0.1033], ["Si", 0.8333, 0.8333, 0.1033], ["Si", 0.6667, 1.0, 0.1033], ["Si", 0.8333, 0.3333, 0.1033], ["Si", 0.0, 0.6667, 0.1033], ["Si", 0.0, 0.1667, 0.1033], ["C", 0.1667, 0.6667, 0.1163], ["C", 0.3333, 0.0, 0.1163], ["C", 0.1667, 0.1667, 0.1163], ["C", 0.3333, 0.5, 0.1163], ["C", 0.5, 0.8333, 0.1163], ["C", 0.5, 0.3333, 0.1163], ["C", 0.6667, 0.6667, 0.1163], ["C", 0.8333, 0.0, 0.1163], ["C", 0.6667, 0.1667, 0.1163], ["C", 0.8333, 0.5, 0.1163], ["C", 0.0, 0.8333, 0.1163], ["C", 0.0, 0.3333, 0.1163], ["Si", 0.1667, 0.6667, 0.155], ["Si", 0.3333, 0.0, 0.155], ["Si", 0.1667, 0.1667, 0.155], ["Si", 0.3333, 0.5, 0.155], ["Si", 0.5, 0.8333, 0.155], ["Si", 0.5, 0.3333, 0.155], ["Si", 0.6667, 0.6667, 0.155], ["Si", 0.8333, 0.0, 0.155], ["Si", 0.6667, 0.1667, 0.155], ["Si", 0.8333, 0.5, 0.155], ["Si", 0.0, 0.8333, 0.155], ["Si", 0.0, 0.3333, 0.155], ["C", 1.0, 0.5, 0.1678], ["C", 0.1667, 0.8333, 0.1678], ["C", 0.0, 0.0, 0.1678], ["C", 0.1667, 0.3333, 0.1678], ["C", 0.3333, 0.6667, 0.1678], ["C", 0.3333, 0.1667, 0.1678], ["C", 0.5, 0.5, 0.1678], ["C", 0.6667, 0.8333, 0.1678], ["C", 0.5, 1.0, 0.1678], ["C", 0.6667, 0.3333, 0.1678], ["C", 0.8333, 0.6667, 0.1678], ["C", 0.8333, 0.1667, 0.1678], ["Si", 1.0, 0.5, 0.2067], ["Si", 0.1667, 0.8333, 0.2067], ["Si", 0.0, 0.0, 0.2067], ["Si", 0.1667, 0.3333, 0.2067], ["Si", 0.3333, 0.6667, 0.2067], ["Si", 0.3333, 0.1667, 0.2067], ["Si", 0.5, 0.5, 0.2067], ["Si", 0.6667, 0.8333, 0.2067], ["Si", 0.5, 1.0, 0.2067], ["Si", 0.6667, 0.3333, 0.2067], ["Si", 0.8333, 0.6667, 0.2067], ["Si", 0.8333, 0.1667, 0.2067], ["C", 0.1667, 0.6667, 0.2196], ["C", 0.3333, 0.0, 0.2196], ["C", 0.1667, 0.1667, 0.2196], ["C", 0.3333, 0.5, 0.2196], ["C", 0.5, 0.8333, 0.2196], ["C", 0.5, 0.3333, 0.2196], ["C", 0.6667, 0.6667, 0.2196], ["C", 0.8333, 0.0, 0.2196], ["C", 0.6667, 0.1667, 0.2196], ["C", 0.8333, 0.5, 0.2196], ["C", 0.0, 0.8333, 0.2196], ["C", 0.0, 0.3333, 0.2196], ["H", 0.1667, 0.6667, 0.2416], ["H", 0.3333, 0.0, 0.2416], ["H", 0.1667, 0.1667, 0.2416], ["H", 0.3333, 0.5, 0.2416], ["H", 0.5, 0.8333, 0.2416], ["H", 0.5, 0.3333, 0.2416], ["H", 0.6667, 0.6667, 0.2416], ["H", 0.8333, 0.0, 0.2416], ["H", 0.6667, 0.1667, 0.2416], ["H", 0.8333, 0.5, 0.2416], ["H", 0.0, 0.8333, 0.2416], ["H", 0.0, 0.3333, 0.2416], ["Ba", 0.9191, 0.0326, 0.703], ["O", 0.828, 0.6825, 0.5956], ["O", 0.9489, 0.4936, 0.7502], ["O", 0.3334, 0.1646, 0.5979], ["O", 0.1877, 0.1094, 0.9103], ["Ba", 0.8016, 0.3225, 0.7121], ["O", 0.8905, 0.315, 0.8064], ["O", 0.1826, 0.862, 0.9667], ["O", 0.4313, 0.6055, 0.8268], ["O", 0.2665, 0.6229, 0.7745], ["Dy", 0.8944, 0.9886, 0.8775], ["O", 0.1786, 0.104, 0.6901], ["O", 0.2628, 0.6557, 0.6482], ["O", 0.3661, 0.1156, 0.8541], ["Dy", 0.5033, 0.0019, 0.7497], ["O", 0.4887, 0.8292, 0.9111], ["O", 0.9782, 0.0001, 0.5979], ["O", 0.933, 0.0424, 0.7845], ["Dy", 0.2751, 0.2475, 0.8748], ["O", 0.5638, 0.6711, 0.6496], ["O", 0.5411, 0.4004, 0.702], ["O", 0.3316, 0.9311, 0.7862], ["Dy", 0.695, 0.9967, 0.935], ["O", 0.0234, 0.4996, 0.9642], ["Dy", 0.493, 0.467, 0.8053], ["O", 0.8393, 0.1667, 0.9646], ["Dy", 0.7772, 0.8102, 0.6253], ["Ba", 0.1111, 0.9994, 0.8072], ["Dy", 0.8073, 0.4481, 0.7869], ["Dy", 0.4687, 0.698, 0.8697], ["O", 0.6602, 0.7638, 0.7154], ["Ba", 0.0593, 0.2975, 0.9303], ["O", 0.495, 0.9912, 0.964], ["Dy", 0.9709, 0.2215, 0.6296], ["O", 0.0734, 0.3172, 0.7107], ["Dy", 0.4301, 0.6558, 0.7399], ["Ba", 0.8247, 0.6376, 0.8497], ["O", 0.1584, 0.3457, 0.598], ["Ba", 0.0966, 0.3431, 0.7634], ["O", 0.302, 0.7587, 0.8513], ["Ba", 0.0869, 0.4562, 0.8446], ["O", 0.3821, 0.478, 0.888], ["O", 0.4301, 0.119, 0.7246], ["Ba", 0.8561, 0.4891, 0.9306], ["O", 0.3424, 0.6562, 0.9663], ["Ba", 0.5874, 0.6459, 0.9308], ["O", 0.8531, 0.6849, 0.9632], ["Ba", 0.1519, 0.0437, 0.6365], ["Dy", 0.4882, 0.3195, 0.7474], ["O", 0.7028, 0.3648, 0.5954], ["O", 0.9656, 0.6867, 0.7953], ["O", 0.6551, 0.3243, 0.9644], ["O", 0.8417, 0.8928, 0.9179], ["Ba", 0.7039, 0.2113, 0.8631], ["Dy", 0.1272, 0.7194, 0.7609], ["Dy", 0.4745, 0.1456, 0.8111], ["Dy", 0.2959, 0.3359, 0.6986], ["O", 0.3232, 0.6656, 0.5946], ["O", 0.4946, 0.4934, 0.5966], ["Ba", 0.9309, 0.5649, 0.6244], ["Dy", 0.6545, 0.6164, 0.6841], ["O", 0.4979, 0.0101, 0.597], ["O", 0.6277, 0.3905, 0.8242], ["O", 0.927, 0.3635, 0.6579], ["Dy", 0.3252, 0.8378, 0.6203], ["O", 0.8906, 0.4665, 0.8742], ["O", 0.1463, 0.7936, 0.9119], ["O", 0.6446, 0.8315, 0.5956], ["Dy", 0.413, 0.7883, 0.8066], ["O", 0.642, 0.5214, 0.7711], ["O", 0.3619, 0.5741, 0.6976], ["O", 0.6986, 0.7936, 0.864], ["O", 0.1483, 0.8198, 0.597], ["O", 0.8773, 0.016, 0.6518], ["O", 0.0345, 0.0279, 0.9678], ["Dy", 0.2244, 0.8919, 0.8718], ["O", 0.3445, 0.8129, 0.7247], ["Dy", 0.7642, 0.0909, 0.7876], ["O", 0.5926, 0.0237, 0.8201], ["Ba", 0.8175, 0.7901, 0.7589], ["O", 0.8335, 0.1864, 0.5963], ["O", 0.6119, 0.227, 0.7728], ["Dy", 0.0248, 0.8884, 0.9362], ["O", 0.0337, 0.8945, 0.8581], ["O", 0.5694, 0.8458, 0.7719], ["O", 0.5034, 0.4775, 0.9675], ["Ba", 0.4989, 0.8338, 0.6778], ["Dy", 0.2467, 0.9549, 0.7032], ["O", 0.2064, 0.3229, 0.9681], ["Dy", 0.1403, 0.489, 0.6782], ["O", 0.3349, 0.9597, 0.6585], ["Ba", 0.5399, 0.2285, 0.6298], ["O", 0.7423, 0.1063, 0.7399], ["O", 0.07, 0.8486, 0.734], ["O", 0.3496, 0.4151, 0.744], ["O", 0.8105, 0.1275, 0.8993], ["O", 0.0751, 0.213, 0.8602], ["Ba", 0.3729, 0.2128, 0.9507], ["O", 0.8439, 0.6903, 0.6581], ["Dy", 0.3141, 0.7973, 0.94], ["Dy", 0.3582, 0.527, 0.6242], ["O", 0.2091, 0.3548, 0.6552], ["O", 0.3543, 0.2484, 0.792], ["O", 0.6689, 0.8399, 0.9668]]}, "structure_after_r2scan": {"lattice_angstrom": [[9.228, 5.328, 0.0], [-9.228, 5.328, 0.0], [0.0, 0.0, 48.733]], "sites_fractional": [["Si", 0.9978, 0.5003, 0.5539], ["Si", 0.1588, 0.8339, 0.5628], ["Si", 0.9943, 0.0039, 0.5645], ["Si", 0.163, 0.3324, 0.5633], ["Si", 0.3328, 0.6639, 0.5612], ["Si", 0.3347, 0.1683, 0.5651], ["Si", 0.4995, 0.5016, 0.5635], ["Si", 0.6611, 0.8349, 0.5627], ["Si", 0.4935, 0.9962, 0.5626], ["Si", 0.6656, 0.3374, 0.563], ["Si", 0.8298, 0.674, 0.5628], ["Si", 0.8229, 0.166, 0.5629], ["C", 0.1654, 0.6688, 0.5493], ["C", 0.3281, 0.9987, 0.5503], ["C", 0.1654, 0.1673, 0.5511], ["C", 0.3298, 0.4971, 0.5495], ["C", 0.4954, 0.8326, 0.5488], ["C", 0.4989, 0.3348, 0.5502], ["C", 0.6634, 0.6683, 0.5494], ["C", 0.8295, 0.0028, 0.5499], ["C", 0.6597, 0.1668, 0.5498], ["C", 0.8324, 0.505, 0.5495], ["C", 0.9967, 0.8377, 0.55], ["C", 0.9954, 0.3313, 0.5495], ["Si", 0.1673, 0.6679, 0.5098], ["Si", 0.3322, 0.0003, 0.5114], ["Si", 0.1672, 0.1667, 0.5118], ["Si", 0.3334, 0.4989, 0.5109], ["Si", 0.4997, 0.8332, 0.5106], ["Si", 0.4991, 0.3328, 0.5115], ["Si", 0.6661, 0.6672, 0.5111], ["Si", 0.8325, 0.0001, 0.5113], ["Si", 0.6643, 0.1657, 0.5111], ["Si", 0.8324, 0.5009, 0.5099], ["Si", 0.9995, 0.8353, 0.5112], ["Si", 0.9993, 0.3318, 0.51], ["C", 0.1667, 0.5, 0.4979], ["C", 0.3333, 0.8333, 0.4979], ["C", 0.1667, 1.0, 0.4979], ["C", 0.3333, 0.3333, 0.4979], ["C", 0.5, 0.6667, 0.4979], ["C", 0.5, 0.1667, 0.4979], ["C", 0.6667, 0.5, 0.4979], ["C", 0.8333, 0.8333, 0.4979], ["C", 0.6667, 1.0, 0.4979], ["C", 0.8333, 0.3333, 0.4979], ["C", 0.0, 0.6667, 0.4979], ["C", 0.0, 0.1667, 0.4979], ["Si", 0.1667, 0.5, 0.459], ["Si", 0.3333, 0.8333, 0.459], ["Si", 0.1667, 1.0, 0.459], ["Si", 0.3333, 0.3333, 0.459], ["Si", 0.5, 0.6667, 0.459], ["Si", 0.5, 0.1667, 0.459], ["Si", 0.6667, 0.5, 0.459], ["Si", 0.8333, 0.8333, 0.459], ["Si", 0.6667, 1.0, 0.459], ["Si", 0.8333, 0.3333, 0.459], ["Si", 0.0, 0.6667, 0.459], ["Si", 0.0, 0.1667, 0.459], ["C", 0.1667, 0.6667, 0.4461], ["C", 0.3333, 0.0, 0.4461], ["C", 0.1667, 0.1667, 0.4461], ["C", 0.3333, 0.5, 0.4461], ["C", 0.5, 0.8333, 0.4461], ["C", 0.5, 0.3333, 0.4461], ["C", 0.6667, 0.6667, 0.4461], ["C", 0.8333, 0.0, 0.4461], ["C", 0.6667, 0.1667, 0.4461], ["C", 0.8333, 0.5, 0.4461], ["C", 0.0, 0.8333, 0.4461], ["C", 0.0, 0.3333, 0.4461], ["Si", 0.1667, 0.6667, 0.4073], ["Si", 0.3333, 0.0, 0.4073], ["Si", 0.1667, 0.1667, 0.4073], ["Si", 0.3333, 0.5, 0.4073], ["Si", 0.5, 0.8333, 0.4073], ["Si", 0.5, 0.3333, 0.4073], ["Si", 0.6667, 0.6667, 0.4073], ["Si", 0.8333, 0.0, 0.4073], ["Si", 0.6667, 0.1667, 0.4073], ["Si", 0.8333, 0.5, 0.4073], ["Si", 0.0, 0.8333, 0.4073], ["Si", 0.0, 0.3333, 0.4073], ["C", 1.0, 0.5, 0.3945], ["C", 0.1667, 0.8333, 0.3945], ["C", 0.0, 0.0, 0.3945], ["C", 0.1667, 0.3333, 0.3945], ["C", 0.3333, 0.6667, 0.3945], ["C", 0.3333, 0.1667, 0.3945], ["C", 0.5, 0.5, 0.3945], ["C", 0.6667, 0.8333, 0.3945], ["C", 0.5, 1.0, 0.3945], ["C", 0.6667, 0.3333, 0.3945], ["C", 0.8333, 0.6667, 0.3945], ["C", 0.8333, 0.1667, 0.3945], ["Si", 1.0, 0.5, 0.3557], ["Si", 0.1667, 0.8333, 0.3557], ["Si", 0.0, 0.0, 0.3557], ["Si", 0.1667, 0.3333, 0.3557], ["Si", 0.3333, 0.6667, 0.3557], ["Si", 0.3333, 0.1667, 0.3557], ["Si", 0.5, 0.5, 0.3557], ["Si", 0.6667, 0.8333, 0.3557], ["Si", 0.5, 1.0, 0.3557], ["Si", 0.6667, 0.3333, 0.3557], ["Si", 0.8333, 0.6667, 0.3557], ["Si", 0.8333, 0.1667, 0.3557], ["C", 0.1667, 0.6667, 0.3427], ["C", 0.3333, 0.0, 0.3427], ["C", 0.1667, 0.1667, 0.3427], ["C", 0.3333, 0.5, 0.3427], ["C", 0.5, 0.8333, 0.3427], ["C", 0.5, 0.3333, 0.3427], ["C", 0.6667, 0.6667, 0.3427], ["C", 0.8333, 0.0, 0.3427], ["C", 0.6667, 0.1667, 0.3427], ["C", 0.8333, 0.5, 0.3427], ["C", 0.0, 0.8333, 0.3427], ["C", 0.0, 0.3333, 0.3427], ["H", 0.1667, 0.6667, 0.3208], ["H", 0.3333, 0.0, 0.3208], ["H", 0.1667, 0.1667, 0.3208], ["H", 0.3333, 0.5, 0.3208], ["H", 0.5, 0.8333, 0.3208], ["H", 0.5, 0.3333, 0.3208], ["H", 0.6667, 0.6667, 0.3208], ["H", 0.8333, 0.0, 0.3208], ["H", 0.6667, 0.1667, 0.3208], ["H", 0.8333, 0.5, 0.3208], ["H", 0.0, 0.8333, 0.3208], ["H", 0.0, 0.3333, 0.3208], ["Si", 0.0064, 0.4985, 0.9973], ["Si", 0.167, 0.8349, 0.0], ["Si", 0.004, 0.0013, 0.0002], ["Si", 0.1756, 0.3341, 1.0], ["Si", 0.3372, 0.6623, 0.9995], ["Si", 0.3354, 0.1645, 0.0119], ["Si", 0.5011, 0.4971, 0.0003], ["Si", 0.6686, 0.8315, 0.9998], ["Si", 0.5046, 0.9968, 0.998], ["Si", 0.6665, 0.3277, 0.9976], ["Si", 0.8364, 0.6668, 0.9975], ["Si", 0.8367, 0.1652, 0.9979], ["C", 0.1697, 0.6673, 0.0117], ["C", 0.338, 0.9978, 0.013], ["C", 0.1686, 0.1657, 0.0148], ["C", 0.3371, 0.4993, 0.0137], ["C", 0.5016, 0.8319, 0.0126], ["C", 0.5039, 0.3317, 0.0138], ["C", 0.6696, 0.6646, 0.0121], ["C", 0.8362, 0.9999, 0.0123], ["C", 0.6689, 0.1641, 0.0114], ["C", 0.8354, 0.4977, 0.0103], ["C", 0.0006, 0.8324, 0.0127], ["C", 0.0043, 0.3317, 0.0115], ["Si", 0.1662, 0.666, 0.0508], ["Si", 0.3344, 0.998, 0.0528], ["Si", 0.1653, 0.1667, 0.0532], ["Si", 0.3339, 0.5007, 0.0517], ["Si", 0.5007, 0.8333, 0.0511], ["Si", 0.5022, 0.3346, 0.0528], ["Si", 0.6674, 0.6667, 0.051], ["Si", 0.8333, 0.9998, 0.0511], ["Si", 0.6677, 0.166, 0.0507], ["Si", 0.834, 0.4994, 0.0502], ["Si", 0.9987, 0.8318, 0.0513], ["Si", 0.0005, 0.3334, 0.0507], ["C", 0.1667, 0.5, 0.0645], ["C", 0.3333, 0.8333, 0.0645], ["C", 0.1667, 1.0, 0.0645], ["C", 0.3333, 0.3333, 0.0645], ["C", 0.5, 0.6667, 0.0645], ["C", 0.5, 0.1667, 0.0645], ["C", 0.6667, 0.5, 0.0645], ["C", 0.8333, 0.8333, 0.0645], ["C", 0.6667, 1.0, 0.0645], ["C", 0.8333, 0.3333, 0.0645], ["C", 0.0, 0.6667, 0.0645], ["C", 0.0, 0.1667, 0.0645], ["Si", 0.1667, 0.5, 0.1033], ["Si", 0.3333, 0.8333, 0.1033], ["Si", 0.1667, 1.0, 0.1033], ["Si", 0.3333, 0.3333, 0.1033], ["Si", 0.5, 0.6667, 0.1033], ["Si", 0.5, 0.1667, 0.1033], ["Si", 0.6667, 0.5, 0.1033], ["Si", 0.8333, 0.8333, 0.1033], ["Si", 0.6667, 1.0, 0.1033], ["Si", 0.8333, 0.3333, 0.1033], ["Si", 0.0, 0.6667, 0.1033], ["Si", 0.0, 0.1667, 0.1033], ["C", 0.1667, 0.6667, 0.1163], ["C", 0.3333, 0.0, 0.1163], ["C", 0.1667, 0.1667, 0.1163], ["C", 0.3333, 0.5, 0.1163], ["C", 0.5, 0.8333, 0.1163], ["C", 0.5, 0.3333, 0.1163], ["C", 0.6667, 0.6667, 0.1163], ["C", 0.8333, 0.0, 0.1163], ["C", 0.6667, 0.1667, 0.1163], ["C", 0.8333, 0.5, 0.1163], ["C", 0.0, 0.8333, 0.1163], ["C", 0.0, 0.3333, 0.1163], ["Si", 0.1667, 0.6667, 0.155], ["Si", 0.3333, 0.0, 0.155], ["Si", 0.1667, 0.1667, 0.155], ["Si", 0.3333, 0.5, 0.155], ["Si", 0.5, 0.8333, 0.155], ["Si", 0.5, 0.3333, 0.155], ["Si", 0.6667, 0.6667, 0.155], ["Si", 0.8333, 0.0, 0.155], ["Si", 0.6667, 0.1667, 0.155], ["Si", 0.8333, 0.5, 0.155], ["Si", 0.0, 0.8333, 0.155], ["Si", 0.0, 0.3333, 0.155], ["C", 1.0, 0.5, 0.1678], ["C", 0.1667, 0.8333, 0.1678], ["C", 0.0, 0.0, 0.1678], ["C", 0.1667, 0.3333, 0.1678], ["C", 0.3333, 0.6667, 0.1678], ["C", 0.3333, 0.1667, 0.1678], ["C", 0.5, 0.5, 0.1678], ["C", 0.6667, 0.8333, 0.1678], ["C", 0.5, 1.0, 0.1678], ["C", 0.6667, 0.3333, 0.1678], ["C", 0.8333, 0.6667, 0.1678], ["C", 0.8333, 0.1667, 0.1678], ["Si", 1.0, 0.5, 0.2067], ["Si", 0.1667, 0.8333, 0.2067], ["Si", 0.0, 0.0, 0.2067], ["Si", 0.1667, 0.3333, 0.2067], ["Si", 0.3333, 0.6667, 0.2067], ["Si", 0.3333, 0.1667, 0.2067], ["Si", 0.5, 0.5, 0.2067], ["Si", 0.6667, 0.8333, 0.2067], ["Si", 0.5, 1.0, 0.2067], ["Si", 0.6667, 0.3333, 0.2067], ["Si", 0.8333, 0.6667, 0.2067], ["Si", 0.8333, 0.1667, 0.2067], ["C", 0.1667, 0.6667, 0.2196], ["C", 0.3333, 0.0, 0.2196], ["C", 0.1667, 0.1667, 0.2196], ["C", 0.3333, 0.5, 0.2196], ["C", 0.5, 0.8333, 0.2196], ["C", 0.5, 0.3333, 0.2196], ["C", 0.6667, 0.6667, 0.2196], ["C", 0.8333, 0.0, 0.2196], ["C", 0.6667, 0.1667, 0.2196], ["C", 0.8333, 0.5, 0.2196], ["C", 0.0, 0.8333, 0.2196], ["C", 0.0, 0.3333, 0.2196], ["H", 0.1667, 0.6667, 0.2416], ["H", 0.3333, 0.0, 0.2416], ["H", 0.1667, 0.1667, 0.2416], ["H", 0.3333, 0.5, 0.2416], ["H", 0.5, 0.8333, 0.2416], ["H", 0.5, 0.3333, 0.2416], ["H", 0.6667, 0.6667, 0.2416], ["H", 0.8333, 0.0, 0.2416], ["H", 0.6667, 0.1667, 0.2416], ["H", 0.8333, 0.5, 0.2416], ["H", 0.0, 0.8333, 0.2416], ["H", 0.0, 0.3333, 0.2416], ["Ba", 0.8752, 0.9899, 0.701], ["O", 0.8308, 0.6804, 0.596], ["O", 0.9079, 0.4503, 0.7523], ["O", 0.3461, 0.1655, 0.5983], ["O", 0.1575, 0.0942, 0.9103], ["Ba", 0.7651, 0.2878, 0.7131], ["O", 0.848, 0.27, 0.8076], ["O", 0.1802, 0.8623, 0.9669], ["O", 0.4074, 0.5745, 0.8281], ["O", 0.2251, 0.5799, 0.7762], ["Dy", 0.8771, 0.961, 0.8784], ["O", 0.1359, 0.0582, 0.6904], ["O", 0.22, 0.6128, 0.6466], ["O", 0.343, 0.0793, 0.8564], ["Dy", 0.4566, 0.9589, 0.7509], ["O", 0.4764, 0.8186, 0.9105], ["O", 0.9844, 0.0095, 0.598], ["O", 0.8905, 0.0039, 0.783], ["Dy", 0.2565, 0.2182, 0.8747], ["O", 0.5271, 0.6387, 0.6505], ["O", 0.4988, 0.3572, 0.7045], ["O", 0.29, 0.8893, 0.7879], ["Dy", 0.688, 0.9858, 0.9355], ["O", 0.0184, 0.4971, 0.9639], ["Dy", 0.4599, 0.4274, 0.8073], ["O", 0.8321, 0.1606, 0.9642], ["Dy", 0.7365, 0.7642, 0.6264], ["Ba", 0.0707, 0.9821, 0.8105], ["Dy", 0.7658, 0.405, 0.7887], ["Dy", 0.4458, 0.671, 0.8702], ["O", 0.6161, 0.7169, 0.7164], ["Ba", 0.049, 0.2934, 0.9301], ["O", 0.4924, 0.9842, 0.9639], ["Dy", 0.9527, 0.1743, 0.6265], ["O", 0.031, 0.2735, 0.7101], ["Dy", 0.3869, 0.6126, 0.7407], ["Ba", 0.7949, 0.605, 0.8503], ["O", 0.1472, 0.3317, 0.5969], ["Ba", 0.0511, 0.3004, 0.7636], ["O", 0.2702, 0.7157, 0.8518], ["Ba", 0.0589, 0.4179, 0.8444], ["O", 0.3582, 0.4501, 0.8882], ["O", 0.3709, 0.0714, 0.7279], ["Ba", 0.8394, 0.4782, 0.932], ["O", 0.3403, 0.6526, 0.9662], ["Ba", 0.5709, 0.6348, 0.931], ["O", 0.8487, 0.6799, 0.9637], ["Ba", 0.167, 0.0401, 0.6351], ["Dy", 0.4446, 0.2781, 0.7492], ["O", 0.6914, 0.3614, 0.5957], ["O", 0.9229, 0.6425, 0.7967], ["O", 0.6425, 0.3148, 0.9646], ["O", 0.8235, 0.8695, 0.9185], ["Ba", 0.6789, 0.1787, 0.8627], ["Dy", 0.0847, 0.6775, 0.7635], ["Dy", 0.4342, 0.101, 0.8124], ["Dy", 0.2544, 0.2908, 0.7], ["O", 0.3215, 0.6539, 0.5945], ["O", 0.4975, 0.5078, 0.5966], ["Ba", 0.9161, 0.5467, 0.6248], ["Dy", 0.6074, 0.5698, 0.685], ["O", 0.4833, 0.9821, 0.5963], ["O", 0.5924, 0.3489, 0.8257], ["O", 0.887, 0.3115, 0.6552], ["Dy", 0.3085, 0.8123, 0.6205], ["O", 0.8669, 0.4376, 0.8743], ["O", 0.1338, 0.7793, 0.9131], ["O", 0.6517, 0.8377, 0.5955], ["Dy", 0.3758, 0.7467, 0.8075], ["O", 0.6018, 0.4788, 0.7726], ["O", 0.3189, 0.5277, 0.6979], ["O", 0.6779, 0.7691, 0.8648], ["O", 0.1455, 0.8137, 0.5968], ["O", 0.8356, 0.9722, 0.6506], ["O", 0.031, 0.0246, 0.9676], ["Dy", 0.1981, 0.8532, 0.872], ["O", 0.3049, 0.7692, 0.7259], ["Dy", 0.7191, 0.0491, 0.787], ["O", 0.5533, 0.9808, 0.8203], ["Ba", 0.7797, 0.7485, 0.7592], ["O", 0.818, 0.1809, 0.5961], ["O", 0.5707, 0.1835, 0.7742], ["Dy", 0.0125, 0.8753, 0.9373], ["O", 0.007, 0.8561, 0.8594], ["O", 0.5277, 0.8049, 0.7722], ["O", 0.497, 0.4706, 0.9678], ["Ba", 0.4546, 0.7907, 0.6798], ["Dy", 0.2013, 0.9087, 0.7041], ["O", 0.1984, 0.3217, 0.9677], ["Dy", 0.1, 0.4372, 0.6758], ["O", 0.314, 0.9239, 0.6602], ["Ba", 0.5965, 0.1819, 0.6292], ["O", 0.6933, 0.0658, 0.7393], ["O", 0.0259, 0.7953, 0.7342], ["O", 0.303, 0.3695, 0.7447], ["O", 0.8063, 0.1099, 0.8984], ["O", 0.0638, 0.1703, 0.8543], ["Ba", 0.3523, 0.2083, 0.9511], ["O", 0.796, 0.6353, 0.6596], ["Dy", 0.3085, 0.7935, 0.9409], ["Dy", 0.3317, 0.4961, 0.6232], ["O", 0.1789, 0.312, 0.6545], ["O", 0.3176, 0.2107, 0.7939], ["O", 0.6658, 0.8323, 0.9667]]}, "definitions": "The barrier for holes is the channel's valence edge less the insulator's, and that for electrons is the insulator's conduction edge less the channel's. By our own rule, the glass's valence edge passes over one filled level for every 20 anions, which in oxides usually puts it 0.2 to 0.7 eV under the highest, and with nitrogen can put it further. Its conduction edge passes over up to as many empty levels that are spread over fewer than ten atoms.", "run_times": ["r²SCAN and HSE06 on the channel's crystal in our DFT code (8 atoms): 8 s on 16 vCPUs (Intel Xeon).", "melt, quench and vibrations of the glass with PET-MAD, 6 runs (92 atoms): 1,595 to 1,650 s each on 4 vCPUs (AMD EPYC).", "r²SCAN relaxation of the glass in our DFT code, 6 runs (92 atoms): 220 to 432 s each on 16 vCPUs (Intel Xeon).", "levels of the glass in our DFT code, once with HSE06 and twice with dielectric-dependent PBE0, 6 runs (92 atoms): 389 to 775 s each on 16 vCPUs (Intel Xeon).", "melt and quench of the insulator on the channel with PET-MAD, 10 runs (272 atoms): 1,109 to 1,597 s each on 16 vCPUs (AMD EPYC).", "r²SCAN relaxation of the stack in our DFT code, 10 runs (368 atoms): 346 to 741 s each on 16 vCPUs (Intel Xeon)."]}